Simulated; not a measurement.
{"formula": "Ba2NpO2(PO4)2", "space_group": "C2/m", "property": "orbital make-up of the electronic states", "method": {"name": "r²SCAN+U (U = 1 eV on Np), with Löwdin's projections of the states", "program": "dft", "known_error": "We haven't tested it with a U on an f shell, and without a U another choice of orbitals often changes a share by 10 to 60% of itself, and typically moves a centre by 0.1 eV, or by 0.3 for an early metal's d and 0.7 for a metal's p."}, "notes": ["The DFT code projects the states on free atoms' orbitals, made orthogonal by Löwdin's method, and our own script averages over energy, so counts and shares are approximate.", "A shell's centre is the mean energy of the middle 80% of its filled states, over all its element's atoms, and its marks are the means around their 10% and 90% points. Its count includes its share of the bonds, so a formally empty shell has one too.", "What a shell has below the lowest energy that is counted, as in the 2s bands of N, O and F, is left out, so its count can be short.", "Energies are from the valence-band top, and states are counted down to −12 eV, or −17 for Ba 5p. A shell may have gaps between its marks, so its centre is a mean and needn't be a level. Weight in a distant band can pull a mark far out, and the centre too.", "The U lowers the filled states of the shell that it acts on and raises the empty ones, so these figures depend on its size.", "In reality the 5f states of Np are much changed by spin–orbit coupling and by correlation, which are left out, so their figures are only a rough guide.", "The shares of the highest filled and the lowest empty state are means over any states that are degenerate with them. Those within 0.3 eV can differ, since a flatter band nearby can outweigh that state.", "The rest of the states lies in shells that aren't named, such as most elements' outer s, or in no orbital, as between the atoms. Most metals' empty p shells aren't projected on, so their neighbours' counts and shares take in part of that weight.", "The empty d shell of Ba is projected on for the shares, and not for the counts.", "The d shells of Ba and Np are wide enough to take in part of the neighbours' states, so their weight in the filled states can be too high.", "These states are calculated without spin–orbit coupling, which would split Ba 5p.", "The remaining notes are on the crystal's structure and ground state.", "The ground state's moments on neptunium are the spins alone, without the orbital moments that spin–orbit coupling brings. The real moments on neptunium, and their order, may be quite different, or they may vanish.", "With spin–orbit coupling a gap in r²SCAN+U is usually too narrow, so it needn't be nearer the real one than the gap without.", "r²SCAN+U can choose the wrong magnetic order, or give one to a crystal that really has none."], "caution": "The crystal's structure or ground state is in some doubt; see the notes after the results.", "values": {"filled_shells": {"Ba 5p": {"electrons_per_atom": 6.0, "centre_eV": -10.18, "lower_mark_eV": -10.3, "upper_mark_eV": -9.3}, "Np 6d": {"electrons_per_atom": 1.7, "centre_eV": -3.61, "lower_mark_eV": -6.3, "upper_mark_eV": -2.1}, "Np 5f": {"electrons_per_atom": 3.7, "centre_eV": -1.43, "lower_mark_eV": -3.4, "upper_mark_eV": 0.0}, "P 3p": {"electrons_per_atom": 1.1, "centre_eV": -4.59, "lower_mark_eV": -5.6, "upper_mark_eV": -2.4}, "O 2p": {"electrons_per_atom": 4.9, "centre_eV": -2.43, "lower_mark_eV": -5.5, "upper_mark_eV": -0.4}}, "shares_within_0.3_eV_of_the_valence_band_top_percent": {"O 2p": 75, "Np 5f": 22, "Ba 5d": 1, "the rest": 2}, "shares_within_0.3_eV_of_the_conduction_band_bottom_percent": {"Np 5f": 87, "O 2p": 10, "the rest": 2}, "shares_of_the_highest_filled_state_percent": {"Np 5f": 63, "O 2p": 35, "the rest": 1}, "shares_of_the_lowest_empty_state_percent": {"Np 5f": 89, "O 2p": 8, "Ba 5d": 1, "P 3p": 1, "the rest": 1}, "other_spins_edge_below_the_valence_band_top_eV": 0.04, "other_spins_edge_above_the_conduction_band_bottom_eV": 0.44, "top_and_bottom_have_opposite_spins": false}, "structure": {"cell": {"a": 12.571, "b": 5.465, "c": 6.999, "beta": 103.02}, "sites": [["Ba", "4i", 0.3373, 0, 0.2927], ["Np", "2a", 0, 0, 0], ["P", "4i", 0.3525, 0, 0.7758], ["O", "4i", 0.0291, 0, 0.7649], ["O", "4i", 0.2431, 0, 0.629], ["O", "4i", 0.4482, 0, 0.6774], ["O", "8j", 0.1411, 0.2738, 0.084]], "relaxed_in": "r²SCAN+U (U = 1 eV on Np)", "starting_structure": "a guess, made by putting other elements into another crystal's structure, and relaxing or resizing it with learned potentials"}, "ground_state": {"method": "r²SCAN+U", "program": "dft", "energy_above_hull_meV_per_atom": 0, "magnetic_order": "ferromagnetic", "kind_of_order_is_decided_in_this_method": false}, "notes_on_the_results": {"notes": ["The highest energy at which Ba 5p holds most of the states is −10.02 eV, and the next band begins 2.45 eV above that.", "The remaining notes are on the crystal's structure and ground state.", "The magnetic order is undecided, since the lowest states are too close to rank with confidence.", "The gap depends on the order: in r²SCAN+U and on the same k-points, another state, with opposed spins and no net moment, has a gap that is 0.07 eV wider.", "The electrons with a U may settle in several states, and this is the lowest that a search found in this cell."]}, "run_times": {"this_property": ["r²SCAN+U single point with density of states, 2 runs (15 atoms, 100 k-points, 968-point k-mesh for the density of states, spin-polarised): 55 s to 1.9 min each on 16 vCPUs.", "Of these, the runs added for the analysis of the shells (methods run: r²SCAN+U) used 30 vCPU-minutes.", "Of these, the runs added for the analysis of the band edges (methods run: r²SCAN+U) used 15 vCPU-minutes.", "A calculation may also rest on runs that weren't added for it."]}}